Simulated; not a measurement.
{"property": "capture of carriers at a defect's level", "host": "monoclinic HfO₂", "formula": "HfO2", "space_group": "P2_1/c", "defect": "N on a site of O next to an interstitial Li", "symbol": "N_O–Li_i", "level": "(+2/+1)", "lies_on": "site 2 of O's 2 kinds (3 Hf at a mean 2.08 Å in the crystal)", "series": ["Capture at the levels of N_O–Li_i in monoclinic HfO₂", "Capture at the (+2/+1) level of N_O in monoclinic HfO₂, alone and with a neighbouring defect", "Capture at the (+2/+1) level of Li_i in monoclinic HfO₂, alone and with a neighbouring defect"], "method": "Every value is calculated by DFT, and not measured, in our plane-wave PAW DFT code. Each is under its method's name: the screened hybrid HSE06; DD-r²SCAN, which is r²SCAN with a share of 1/ε∞ = 0.22 of unscreened exact exchange; the middle-range hybrid HISS; or plain r²SCAN, whose gap is too narrow. The cell has 144 sites, on r²SCAN's lattice, with one mean-value k-point and smooth cutoffs centred on 510 eV (HSE06 and HISS) and 540 eV (DD-r²SCAN and r²SCAN). Each charge's start came from a search of many sites, shapes and spins in r²SCAN and HSE06, on an earlier build. HSE06 relaxed those starts. To find two states that a downhill path joins, one charge's structure is then given the other charge and relaxed. Each method relaxed both states at those spins, and followed each along the line through the minima, with closed shells kept unpolarised. Lower electronic states were searched for at both minima's structures, and not at the other points. The points take a looser SCF tolerance than the default, which moved a test's energy by under 0.2 meV. Where the carrier leaves its orbital on the defect, the difference of the two curves is extended as a straight line. Levels have Kumagai and Oba's correction (Phys. Rev. B 89, 195205), and count from that method's own band edges. The ions beyond the cell are added, as a second vibration that a point charge displaces, to the relaxation energies, Huang–Rhys factors, light, barriers and cross-sections. Cross-sections follow Alkauskas, Yan and Van de Walle (Phys. Rev. B 90, 075202), on each method's anharmonic curves. All take HSE06's electron–phonon coupling with the bands within 26 meV of the edge, uncorrected for the cell's charge, and a point charge's Sommerfeld factor at HSE06's harmonic mean mass. That analysis is by our own code. There is no spin–orbit coupling, dispersion term, vibrational entropy or narrowing of the gap by vibrations.", "lab_check": {"result": "This kind missed most of the marks that were set before it was compared with measurements. Only its levels passed. The figures are HSE06's, mostly for Si, Ge and GaN, and no gate oxide or silicon nitride was checked.", "levels": "Passed in HSE06 and DD-r²SCAN, and missed in the other two. 55 of 57 were found, and missed by 0.13 eV on average (10% of the gap), and by up to 0.67. DD-r²SCAN's missed by 0.13, HISS's by 0.18 and r²SCAN's by 0.28. Differences within a host missed by 0.14 eV, which is 90% of their mean size, though those over 0.2 eV had the right sign in 93% of pairs. The only three in oxides (Ga₂O₃ and ZnO) were all about 0.4 eV too shallow (34 to 71% of their depth). HSE06's gaps of GaN and AlN are 8% too narrow, and the other hybrids' 5 to 16% too wide. Oxides' gaps may be further off.", "relaxation_energies": "Missed. 20 were too large by 0.17 eV on average (53% of the measured mean), as an offset and not a factor, and the other hybrids' were larger still. In GaN about 0.07 eV of that comes from how the measured ones are defined. Changes within a host were good to 28%, and those over 0.1 eV had the right sign in 96% of pairs. Ten phonon energies were 37% too low, largely as they leave out the ions beyond the cell.", "light": "Missed. All 16 energies were too low, by 0.45 eV on average (17%; DD-r²SCAN's missed by 12% and HISS's by 11%) and by up to 1.3 in ZnO, though changes over 0.2 eV within a host all had the right sign. Ten widths in GaN were within 11% on average, but their order was unreliable.", "cross_sections": "Missed badly. 30 of 44 got a value. The 16 that release under three times their relaxation energy were off by a median factor of 10, and by up to 10⁵. The other 14 were off by a median factor of about 6,000, and by up to 10¹⁰ or more, nearly all too low, as were all 7 at attractive centres.", "barriers": "Missed. The cross-sections' own had a value for only 11, which missed by 0.02 eV on average, or as much as their size. Of the 16 classical barriers on the curves, 8 were under 0.1 eV, and the rest were 0.12 to 2.3 eV. So a high barrier or a small cross-section here doesn't show that the real capture is slow."}, "known_error": "A random sample, of 69 levels of 25 defects, was repeated in HSE06 in a cell about twice as large, at one k-point. In gaps over 2 eV the levels moved by 0.3% of the gap on average, the relaxation energies by 1.5% of their mean and the barriers by 5% of theirs. In narrower gaps those were 1.3%, 7% and 27%, the last mostly in a few cases. Cross-sections typically moved under twofold, but at worst by over 10⁵ (in Ge). By the later, fuller set of those repeats, about one in nine distances between the minima, and one in seven Huang–Rhys factors, moved by 10% or more. Searching 26 crossings in all coordinates changed their barriers by about 20% of their mean, and lowered 5 by over 0.1 eV. In a small cell, VASP's HSE06 repeated 172 sums of the two relaxation energies to 0.3% of their mean in the wider gaps, and to 0.5% in the narrower. In one more it ended in another electronic state, and was 55% higher. A barrier that rests on an extended curve is rough. Searching 61 defects again, with three times the random moves, found a lower state at 7 of their 183 stable charges (4%).", "definitions": "Q is the mass-weighted distance along the straight line from the higher charge's minimum (x = 0) to the lower's (x = 1). A charge's relaxation energy is its energy at the other's structure above its own minimum. Its phonon energy is from the cell's curvature along Q about that minimum, and its Huang–Rhys factor counts the phonons in its relaxation. A barrier on the curves is the least classical energy at which the two states meet, with the carrier at its band's edge. Tunnelling or a crossing off the line can make a real activation energy far lower, and a repulsive centre's field adds to it. Marcus's is (released − λ)²/4λ, for the mean relaxation energy λ, where the two are within twofold. A capture is inverted if it releases more than the final charge's relaxation energy. Light's energies are vertical ones, between the level and that band's edge. They're given where they lie in the gap and both charges keep the carrier on the defect, and don't show that it glows. A width is at half height, for a Gaussian. It takes one vibration along the line for all those in the cell, and so is narrower than they would give wherever soft and stiff ones both take part. A cross-section is for direct capture by many phonons alone, into one final structure, and is the coefficient over √(3kT/m), with the density-of-states mass. It leaves out capture through excited or hydrogen-like states, other vibrations, Auger capture and light, so a real one can be far larger. The carrier is taken to be in its band, though many oxides trap holes by themselves. A host's atom between the sites, with an empty site beside it, has sometimes just swung aside by about 1 Å, with its bonds whole. A small v is a vacancy.", "notes_with_values_in_HSE06_unless_they_name_another_method": ["In this host HSE06 traps a hole with no defect, about 0.11 eV from its band's edge. So a defect binds one only by as much as its level is deeper than that.", "Some of these results are doubtful; see the notes after them."], "band_gap_eV": {"HSE06": 5.72, "DD-r²SCAN": 6.58, "HISS": 6.58, "r²SCAN": 4.59}, "level_above_valence_band_eV": {"HSE06": 1.47, "DD-r²SCAN": 1.66, "HISS": 1.91, "r²SCAN": 0.49}, "distance_between_the_minima_u½Å": {"HSE06": 6.67, "DD-r²SCAN": 6.64, "HISS": 6.63, "r²SCAN": 6.54}, "longest_move_of_an_atom_Å": {"HSE06": 0.83, "DD-r²SCAN": 0.82, "HISS": 0.83, "r²SCAN": 0.83}, "part_of_each_relaxation_energy_from_ions_beyond_the_cell_eV": 0.28, "states": [{"charge": 2, "net_spin_μB": 0, "structure_in_HSE06": "One N lies 0.57 Å from a 3-fold site of O, with 1 O at 1.50 Å and 3 Hf at 2.16 to 2.18 Å. One Li lies between the sites, with 4 O at 1.77 to 2.17 Å and 5 Hf at 2.62 to 2.79 Å. Those two atoms are 3.13 Å apart. Of the host's other atoms, these have drawn apart: O–Hf from 2.14 to 3.05 Å.", "relaxation_is_a_rough_one_from_an_extended_curve_in": "r²SCAN", "relaxation_energy_eV": {"HSE06": 2.14, "DD-r²SCAN": 2.15, "HISS": 2.46, "r²SCAN": 1.42}, "phonon_energy_meV": {"HSE06": 66, "DD-r²SCAN": 65, "HISS": 71, "r²SCAN": 59}, "Huang_Rhys_factor": {"HSE06": 31.0, "DD-r²SCAN": 32.0, "HISS": 34.0, "r²SCAN": 23.0}}, {"charge": 1, "net_spin_μB": 1, "structure_in_HSE06": "One N lies on a 3-fold site of O, with 1 Li at 2.11 Å, 3 Hf at 2.14 to 2.23 Å and 3 O at 2.61 to 2.67 Å. One Li lies between the sites, with 4 O at 1.80 to 2.27 Å, 1 N at 2.11 Å and 3 Hf at 2.46 to 2.75 Å. Those two atoms are 2.11 Å apart.", "relaxation_is_a_rough_one_from_an_extended_curve_in": "HSE06, HISS and r²SCAN", "relaxation_energy_eV": {"HSE06": 4.41, "DD-r²SCAN": 4.43, "HISS": 4.97, "r²SCAN": 4.22}, "phonon_energy_meV": {"HSE06": 36, "DD-r²SCAN": 36, "HISS": 37, "r²SCAN": 36}, "Huang_Rhys_factor": {"HSE06": 120.0, "DD-r²SCAN": 120.0, "HISS": 130.0, "r²SCAN": 110.0}}], "electron_capture": {"reaction": "N_O–Li_i(+2) + e⁻ → N_O–Li_i(+1)", "centre": "attractive", "energy_released_eV": {"HSE06": 4.25, "DD-r²SCAN": 4.92, "HISS": 4.67, "r²SCAN": 4.09}, "barrier_rests_on_an_extended_curve_in": "HSE06, DD-r²SCAN, HISS and r²SCAN", "barrier_on_the_curves_eV": {"HSE06": 0.0, "DD-r²SCAN": 0.01, "HISS": 0.01, "r²SCAN": 0.0}, "emitted_light_eV": {"DD-r²SCAN": 0.49}, "no_cross_section": "No usable electron–phonon coupling was obtained."}, "hole_capture": {"reaction": "N_O–Li_i(+1) + h⁺ → N_O–Li_i(+2)", "centre": "repulsive", "energy_released_eV": {"HSE06": 1.47, "DD-r²SCAN": 1.66, "HISS": 1.91, "r²SCAN": 0.49}, "barrier_on_the_curves_eV": {"HSE06": 0.34, "DD-r²SCAN": 0.18, "HISS": 0.21, "r²SCAN": 0.67}, "absorbed_light_that_frees_the_carrier_eV": {"DD-r²SCAN": 6.09}, "no_cross_section": "No usable electron–phonon coupling was obtained."}, "agreement_between_methods": {"the_level_lies": {"in the gap's lower half": "HSE06, DD-r²SCAN, HISS and r²SCAN"}, "the_lower_barrier_on_the_curves_is": {"the electron's": "HSE06, DD-r²SCAN, HISS and r²SCAN"}, "the_electron's_capture_is": {"not inverted": "HSE06, HISS and r²SCAN", "inverted": "DD-r²SCAN"}, "the_hole's_capture_is": {"not inverted": "HSE06, DD-r²SCAN, HISS and r²SCAN"}, "range_of_λ_among_the_hybrids_as_percent_of_its_mean": 13}, "atoms_in_HSE06": {"orbital_that_takes_the_carrier": "By Löwdin's projections at x = 0.43 and one k-point, which can make like atoms differ, it has 54% on N1 (mostly p) and 22% on O1 (mostly p), and 2% on the half of the atoms that is furthest from the defect.", "bonds_and_near_distances_that_change_most_Å_from_+2_to_+1": ["O1–N1 1.496 → 2.855", "N1–Li1 3.125 → 2.110", "O1–Hf7 3.053 → 2.161", "Hf1–O1 2.979 → 3.779", "O5–Li1 2.171 → 2.780", "Hf5–Li1 2.781 → 3.229"], "columns": "atom | place at x = 0, in Å from the defect's middle | move to x = 1, in Å | moments at x = 0 and 1, in μB | Bader charges likewise", "nearest_atoms": ["N1 | -0.31 0.43 -1.47 | -0.22 -0.38 0.47 | 0.00 0.72 | -0.99 -1.31", "Li1 | 0.31 -0.43 1.47 | -0.35 0.03 -0.47 | 0.00 0.01 | 0.86 0.87", "O1 | -0.18 0.98 -2.85 | 0.03 -0.02 -0.83 | 0.00 0.02 | -0.97 -1.35", "O2 | -0.93 0.83 1.37 | -0.11 0.15 0.20 | 0.00 0.00 | -1.42 -1.41", "O3 | -0.49 -1.64 2.52 | 0.04 0.10 -0.09 | 0.00 0.00 | -1.41 -1.41", "O4 | 1.77 0.45 0.57 | -0.03 -0.02 0.04 | 0.00 0.01 | -1.45 -1.44", "Hf1 | -1.75 1.65 -0.42 | -0.05 0.00 0.06 | 0.00 0.04 | 2.76 2.73", "Hf2 | 1.22 -1.00 -0.98 | 0.08 -0.06 0.03 | 0.00 0.03 | 2.70 2.69", "O5 | 1.34 0.54 3.12 | 0.02 0.05 0.07 | 0.00 0.00 | -1.43 -1.42", "Hf3 | -1.42 -0.67 -2.99 | 0.12 0.11 -0.01 | 0.00 0.03 | 2.71 2.75", "O6 | -0.10 -2.27 -0.05 | 0.07 -0.12 -0.04 | 0.00 0.04 | -1.39 -1.37", "O7 | 0.39 -1.69 -2.77 | 0.05 0.02 0.01 | 0.00 0.00 | -1.36 -1.36", "O8 | 2.28 -2.03 0.80 | 0.04 -0.01 -0.03 | 0.00 0.00 | -1.42 -1.41", "Hf4 | 0.72 2.14 1.78 | -0.01 -0.03 0.04 | 0.00 0.00 | 2.75 2.75", "Hf5 | 2.99 -0.56 2.22 | -0.05 0.01 0.01 | 0.00 0.00 | 2.76 2.77", "O9 | -0.09 2.82 -0.03 | 0.05 -0.15 -0.07 | 0.00 0.03 | -1.35 -1.35", "Hf6 | 1.64 2.07 -3.34 | -0.06 -0.03 -0.10 | 0.00 0.00 | 2.78 2.78", "Hf7 | -0.96 1.69 -5.72 | 0.06 -0.08 0.12 | 0.00 0.00 | 2.75 2.77"]}, "curves_in_HSE06": {"columns": "x | Q in u½Å | the cell's energy in eV above its own minimum, of N_O–Li_i(+2) | of N_O–Li_i(+1). Brackets mark a point that the curve leaves out, as one charge's electrons are changing their state there or before it, and a dash one that wasn't obtained.", "points": ["-0.26 | -1.76 | 2.674 | –", "-0.21 | -1.41 | 1.455 | –", "-0.15 | -1.01 | 0.623 | –", "-0.11 | -0.76 | 0.322 | (4.387)", "0.00 | 0.00 | 0.000 | (3.807)", "0.14 | 0.95 | 0.261 | 2.960", "0.29 | 1.90 | 0.753 | 2.025", "0.43 | 2.86 | 1.234 | 1.326", "0.57 | 3.81 | 1.587 | 0.812", "0.71 | 4.76 | 1.767 | 0.409", "0.86 | 5.71 | 1.807 | 0.117", "1.00 | 6.67 | 1.857 | 0.000", "1.16 | 7.75 | 2.155 | 0.205", "1.27 | 8.47 | 2.622 | 0.641", "1.38 | 9.20 | 3.448 | 1.450", "1.48 | 9.88 | 4.666 | 2.659"]}, "repeats": {"HSE06_in_96_sites_at_one_k_point": {"note": "A relaxation energy is a rough one, from an extended curve.", "level_above_valence_band_eV": 1.51, "distance_u½Å": 6.93, "relaxation_energies_eV": [2.15, 4.43], "barriers_eV": {"electron": 0.01, "hole": 0.29}}, "HSE06_in_288_sites_at_one_k_point": {"level_above_valence_band_eV": 1.49, "distance_u½Å": 6.92, "relaxation_energies_eV": [2.14, 4.09], "barriers_eV": {"electron": 0.0, "hole": 0.35}, "cross_sections_at_300_K_cm²": {"hole": 8.5e-24}}}, "host_crystal": {"primitive_cell_Å": ["5.1136 0.0000 -0.0068", "0.0000 5.1816 0.0000", "-0.8647 0.0000 5.2237"], "supercell_matrix": [[-1, 2, -1], [1, 2, 1], [2, -1, -1]], "nearest_image_Å": 12.4, "means_over_directions_in_r²SCAN": {"optical_permittivity": 4.55, "static_permittivity": 17.6, "mean_longitudinal_optical_phonon_meV": 83}, "masses_of_one_band_and_valley_in_HSE06": {"electron": {"density_of_states": 1.6, "harmonic_mean": 1.3}, "hole": {"density_of_states": 3.1, "harmonic_mean": 2.7}}}, "notes_on_the_results": {"notes_with_values_in_HSE06_unless_they_name_another_method": ["At the other charge's structure N_O–Li_i(+2) has a lower electronic state than the one whose values are given: by 0.60 eV in HSE06 (net spin 2 μB), 0.81 eV in DD-r²SCAN (net spin 2 μB) and 0.85 eV in HISS (net spin 2 μB).", "N_O–Li_i(+1) is never the lowest charge (a negative U), by at least 0.02 eV: +2 and 0 are equal at 1.45 eV from the valence band's edge, though their lowest states and its own aren't all on one kind of site.", "In the search for starts this pair at +2 lay above its separated parts at every Fermi level, so there it isn't bound, and would last only while they can't move.", "In HSE06, DD-r²SCAN, HISS and r²SCAN an atom moves by over 0.6 Å, so one straight vibration describes the change only roughly.", "In DD-r²SCAN the carrier changes its orbital on the defect between the minima. The curves keep to one orbital, so barriers beyond that change are less sure."]}, "run_times": ["HSE06 relaxation and search for lower electronic states in our DFT code, 3 runs (145 atoms): 32 to 47 s each on one H100.", "HSE06 in our DFT code: both charges' relaxations, the points of both curves, and the searches for lower electronic states, 2 runs (145 to 289 atoms): 347 to 1,142 s each on one H100.", "HSE06 relaxation of the perfect supercell, and band edges in the primitive cell, in our DFT code, 3 runs (96 to 288 atoms): 12 to 42 s each on one H200.", "HSE06 electron–phonon couplings with the band edges in our DFT code, 2 runs (145 to 289 atoms): 79 to 303 s each on one H100.", "DD-r²SCAN in our DFT code: both charges' relaxations, the points of both curves, and the searches for lower electronic states (145 atoms): 424 s on one H100.", "DD-r²SCAN relaxation of the perfect supercell, and band edges in the primitive cell, in our DFT code (144 atoms): 17 s on one H200.", "HISS in our DFT code: both charges' relaxations, the points of both curves, and the searches for lower electronic states (145 atoms): 428 s on one H100.", "HISS relaxation of the perfect supercell, and band edges in the primitive cell, in our DFT code (144 atoms): 49 s on one H200.", "r²SCAN in our DFT code: both charges' relaxations, the points of both curves, and the searches for lower electronic states (145 atoms): 1,684 s on 32 vCPUs (AMD EPYC 9755).", "r²SCAN relaxation of the perfect supercell, and band edges in the primitive cell, in our DFT code (144 atoms): 20 s on 32 vCPUs (AMD EPYC).", "HSE06 in our DFT code: both charges' relaxations, the points of both curves, and the searches for lower electronic states (97 atoms): 4,986 s on 32 vCPUs (Intel Xeon 6975P-C).", "two points in the RPA on HSE06's orbitals in our DFT code, in the small cell, 2 runs (97 atoms): 699 to 2,092 s each on one H100."]}